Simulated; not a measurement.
{"step": "SiCl3N(CH3)2* → N(CH3)2* + SiCl3*", "face": "Mo₅Si₃(110)", "about": "Part of a network of reactions for the thermal atomic layer deposition of Mo5Si3 on itself. The slab was cut from the crystal at rev-vdW-DF2's lattice (a = 9.661, c = 4.905 Å), and is 6.8 Å thick, with its lowest 39% of atoms held and Si outermost. In rev-vdW-DF2 it had the lowest surface energy of 18 endings of 3 low-index faces that aren't polar, each in its smallest cell, at chemical potentials midway between those of the film's equilibria with its two neighbouring solids. In rev-vdW-DF2's tests of this slab with Cl, CO and an adatom, a finer k-mesh than the energies' moved an energy of adsorption by up to 0.01 eV (0.7%), a wider cell (where the site was the same) by 0.010 eV (0.5%), and more held layers by 0.11 eV (5.8%), where the percentages are of those energies' mean size.", "method": "Plane-wave PAW DFT in our DFT code. rev-vdW-DF2 made the structures and vibrations, from starts that learned potentials proposed, and r²SCAN+rVV10, optB88-vdW and RPBE are single points on those structures. optB88-vdW is close kin to rev-vdW-DF2, so their agreement shows little, and RPBE has no dispersion, so it binds large fragments too weakly. A star marks what is adsorbed. Each fragment is alone in its cell on a clean face, where a film that grows is crowded and rough. Energies are electronic, with no zero-point energy unless they say so. The slab is Mo30Si24, with its lowest 21 atoms held, in a cell of 1.01 nm² by 25 Å, with a dipole correction. Its k-mesh is 2×2 shifted for structures and 3×3 for energies, which are extrapolated from a Gaussian smearing of 0.2 eV. Each energy had a search for lower electronic states. rev-vdW-DF2's also tested for a magnet, and the other methods have spin only where it found one. Wavenumbers are with the slab held still, so by the reduced mass the stretch of a bond to one of its atoms is too low, by up to about half where that atom is much the lighter. Reactants and products are each at their lowest found, and apart, from runs that aren't among those timed here. For a metal complex that any cycle doses, a whole silane, H2, O2, O3 and N2O, that is only among the forms in which it lands from the gas. Free molecules and solids were relaxed in rev-vdW-DF2 too, in cells and meshes of their own, and each method has one cutoff for them and the slab. Atoms count as bonded within 1.22 times the sum of their covalent radii plus 0.1 Å, and hollows of different stacking aren't told apart.", "search": "The learned potential PET-MAD began 36 scans and 80 guesses with the bonds half made, and refined the lowest. Another learned potential climbed from 32 copies of the lowest tops. DFT tried 2 of the lowest paths, and a lower one may exist. Moves between sites and conformers are taken to be faster than the step. One calculator jumped between all these structures, which is the likely cause of any warning on its trajectory's energy.", "known_errors": ["Against 15 barriers of small molecules on Ru, Rh, Ir and NiAl, derived from measurements (three are those of functionals that match molecular beams, one of them RPBE), the mean absolute error was 0.41 eV (46% of the mean size) in rev-vdW-DF2, 0.50 (55%) in r²SCAN+rVV10, 0.35 (39%) in optB88-vdW and 0.16 (18%) in RPBE. On average rev-vdW-DF2 put the 7 from the gas 0.56 eV (77%) too low, the 5 splittings on the surface 0.29 eV (31%) too low and the 3 recombinations 0.28 eV (22%) too high. In rev-vdW-DF2, 29 differences between them of over 0.2 eV (0.87 on average) were 58% off, and 86% had the right sign. So rev-vdW-DF2 missed our pass mark (0.2 eV and 25%, with differences under 50% off and 85% right in sign). RPBE met it. Trends between faces are barely tested. No measured case had a halogen, a precursor or a large ligand, or was on Mo or a silicide.", "A random 162 steps were searched again on PET-MAD alone, about three times as hard and from another seed. In rev-vdW-DF2 its top was over 0.1 eV lower (about 14% of a typical barrier) in 24, and that much higher in 11. Only 10 of the lower ones were converged saddles that lead to the products, and those were at most 0.5 eV lower.", "As a test of the program alone, VASP made r²SCAN+rVV10 single points on the same structures for 1099 steps of smaller fragments without spin. Its barriers differed from our DFT code's by a mean 0.004 eV (0.6% of their mean size), and by at most 0.03."], "outcome": "On the lowest proposed path DFT couldn't converge this step's saddle, so the barrier is only an estimate, which may be too high or too low. The top is no stationary point: DFT relaxed it with its reacting coordinates held where PET-MAD's path was highest, and with springs on any other bond within the adsorbate that was about to part. Its distances from the slab were held too, as a first relaxation slid away from that point or was otherwise unsound. ", "reaction_energy_eV": {"rev-vdW-DF2": -1.32, "r²SCAN+rVV10": -1.23, "optB88-vdW": -1.22, "RPBE": -0.56, "range": "0.76 eV, 70% of their mean size (0.10 eV without RPBE)", "signs": "agree"}, "in_rev-vdW-DF2": {"apart": {"SiCl3N(CH3)2*": "no bond to the slab", "N(CH3)2*": "N to 2 Mo", "SiCl3*": "Cl to 1 Mo; Si to 1 Mo"}, "at_the_top": {"bonds_to_the_slab_Å": {"N5–Si(s)": [2.22], "Cl12–Mo(s)": [2.63]}, "own_bonds_Å": {"C1–N5": 1.49, "N5–C6": 1.5, "N5–Si10": 1.85, "Si10–Cl11": 2.06, "Si10–Cl12": 2.1, "Si10–Cl13": 2.04}, "bader_charge_e": -0.12, "bader_charges_e": {"C1": 0.26, "N5": -1.43, "C6": 0.26, "Si10": 2.78, "Cl11": -0.72, "Cl12": -0.75, "Cl13": -0.73}, "work_function_eV": {"clean": 4.92, "with_it": 3.73}, "d_band_centre_of_the_bonded_atoms_when_clean_eV": -0.32, "largest_move_of_a_slab_atom_Å": 0.16, "wavenumbers_cm-1": "14i 41 47 51 75 105 126 153 189 194 207 233 254 298 306 340 404 421 530 563 585 849 984 1064 1088 1129 1198 1380 1405 1417 1424 1440 1443 2919 2934 2990 3006 3023 3033", "structure_Å": "C1 0.00 0.00 2.89; H2 0.17 0.08 3.98; H3 -1.01 -0.39 2.71; H4 0.08 0.99 2.43; N5 1.03 -0.88 2.27; C6 2.38 -0.30 2.56; H7 2.42 0.70 2.10; H8 2.53 -0.21 3.65; H9 3.17 -0.92 2.12; Si10 0.86 -2.62 2.86; Cl11 -0.12 -2.60 4.66; Cl12 -0.43 -3.73 1.63; Cl13 2.64 -3.56 3.20; Si(s) 0.79 -0.88 0.06; Mo(s) 0.27 -3.25 -0.86"}}, "notes": ["SiCl3N(CH3)2* is taken as it lands from the gas, with no full bond from its Si to the slab. A form with one may be much lower, and may be the one in which it lands on another face.", "Past the top further bonds part, to give N(CH3)2* + SiCl* + 2 Cl*, so the path doesn't end at the equation's products, and any backward rate follows only from detailed balance.", "In RPBE the reactant lies above the free molecule at this structure, so that method's rates here mean little."], "run_times": ["a search for a fragment's poses with the learned potential PET-MAD (67 atoms): 861 s on 16 vCPUs (Intel Xeon).", "a search for a step's saddles with the learned potential PET-MAD (67 atoms): 1,940 s on 16 vCPUs (AMD EPYC).", "rev-vdW-DF2 search for a saddle and its ends in our DFT code, with the learned potential PET-MAD choosing the steps (67 atoms): 2,626 s on 16 vCPUs (AMD EPYC).", "rev-vdW-DF2 relaxation of a slab in our DFT code (54 atoms): 20 s on 16 vCPUs (AMD EPYC).", "rev-vdW-DF2 single point on a slab in our DFT code, with a search for lower electronic states, 3 runs (54 to 67 atoms): 17 to 591 s each on 16 vCPUs (AMD EPYC, Intel Xeon).", "r²SCAN+rVV10 single point on a slab in our DFT code, with a search for lower electronic states, 2 runs (54 to 67 atoms): 51 to 109 s each on 16 vCPUs (AMD EPYC, Intel Xeon).", "optB88-vdW single point on a slab in our DFT code, with a search for lower electronic states, 2 runs (54 to 67 atoms): 38 to 41 s each on 16 vCPUs (Intel Xeon).", "RPBE single point on a slab in our DFT code, with a search for lower electronic states, 2 runs (54 to 67 atoms): 41 to 86 s each on 16 vCPUs (Intel Xeon).", "searches for saddles and their ends with a learned potential, and not DFT (67 atoms): 28 s on one shared H100.", "rev-vdW-DF2 relaxation of a held top in our DFT code, with the learned potential PET-MAD choosing the steps (67 atoms): 101 s on 16 vCPUs (Intel Xeon).", "rev-vdW-DF2 force constants of an adsorbate by finite differences in our DFT code, 3 runs (67 atoms): 249 to 388 s each on 16 vCPUs (AMD EPYC, Intel Xeon)."]}